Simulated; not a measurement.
{"formula": "Mg6Ge2Si", "space_group": "Immm", "property": "surface energy and band edges", "of": {"face": "(0 0 1)", "termination": "Mg2Ge, with Mg2Si at 2.24 Å beneath it as cut"}, "method": {"name": "r²SCAN on a slab, with HSE06 for the band edges that are marked so", "program": "dft", "known_error": "In our tests on ten faces, ionisation energies were on average 0.4 eV off in HSE06 and 0.8 in r²SCAN, and up to 1.1 and 1.7 too low (MgO), and seven faces' affinities 0.3 and 0.4 eV off on average, and up to 0.9 and 1.2; the surface energy is untested."}, "notes": ["The cut breaks 14.0 Mg–Ge (2.76 Å) bonds per nm², besides 14.0 Mg–Mg (3.19 Å) contacts, for the two new faces together.", "The slab is bare and stoichiometric. A learned potential (PET-OMat) chose its cut and starting positions, from which r²SCAN relaxed it, with its middle held. A reconstruction may have been missed."], "caution": "The crystal's structure or ground state is in some doubt; see the notes after the results.", "values": {"surface_energy_J_per_m2": 0.88, "ionisation_energy_eV": 4.03, "electron_affinity_eV": 3.59, "ionisation_energy_hse06_eV": 4.1, "electron_affinity_hse06_eV": 3.57, "gap_at_face_eV": 0.43, "tensile_surface_stress_averaged_over_directions_N_per_m": 0.4, "outer_atoms_move_out_from_slab_middle_A": {"Mg": -0.1, "Ge": 0.04}}, "structure": {"cell": {"a": 4.495, "b": 6.357, "c": 13.485}, "sites": [["Mg", "4g", 0, 0.2509, 0], ["Mg", "8l", 0, 0.2495, 0.3338], ["Ge", "4i", 0, 0, 0.1667], ["Si", "2c", 0.5, 0.5, 0]], "relaxed_in": "r²SCAN", "starting_structure": "a calculated one from the Materials Project", "slab": {"atoms": 27, "thickness_A": 20.2, "surface_cell": {"a": 4.5, "b": 6.36, "gamma": 90.0}}}, "ground_state": {"method": "r²SCAN", "program": "dft", "energy_above_hull_meV_per_atom": 0, "magnetic_order": "none"}, "notes_on_the_results": {"notes": ["Another cut of this face gives 0.85 J/m².", "The remaining notes are on the crystal's structure and ground state.", "In r²SCAN, a gap as narrow as this crystal's is often half the real one, or less."]}, "run_times": {"this_property": ["The learned potential PET-OMat, first guess at the structure, which DFT may not use (9 atoms): 9 s on 4 vCPUs (Intel Xeon).", "The learned potential PET-OMat, screening and relaxations of candidate slabs, 3 runs (at most 128 atoms): from 37 s (1 face) to 3.4 min (14 faces) on 16 vCPUs, summing to 4.8 min.", "r²SCAN relaxation in a fixed cell, 2 runs (27 atoms, cell with vacuum, 4 steps): 27 s (10 k-points) and 38 s (9 k-points) on 4 vCPUs (Intel Xeon 6975P-C).", "r²SCAN single point, 5 runs: from 10 s (9 atoms, 160 k-points) to 42 s (27 atoms, 16 k-points, cell with vacuum) on 4 vCPUs (Intel Xeon), summing to 2.0 min.", "r²SCAN relaxation in a fixed cell, 6 runs (cell with vacuum): from 10 s (18 atoms, 20 k-points, 4 steps) to 31 s (54 atoms, 10 k-points, 4 steps) on 16 vCPUs (AMD EPYC), summing to 2.1 min.", "r²SCAN single point, 6 runs: from 9 s (18 atoms, 105 k-points) to 27 s (45 atoms, 21 k-points, cell with vacuum) on 16 vCPUs (AMD EPYC), summing to 1.7 min.", "r²SCAN single point, 5 runs (cell with vacuum): from 9 s (18 atoms, 12 k-points) to 24 s (36 atoms, 8 k-points) on 4 vCPUs (AMD EPYC), summing to 92 s.", "r²SCAN single point with band energies, 4 runs (cell with vacuum): from 18 s (27 atoms, 35 k-points, bands at 26 k-points) to 52 s (54 atoms, 21 k-points, bands at 21 k-points) on 16 vCPUs (AMD EPYC), summing to 2.7 min.", "r²SCAN single point with band energies, 2 runs (9 atoms, bands at 1 k-point): 7 s (72 k-points) and 8 s (135 k-points) on 4 vCPUs (AMD EPYC).", "HSE06 single point with band energies (9 atoms, 72 k-points, bands at 2 k-points): 11 s on 16 vCPUs (AMD EPYC).", "HSE06 single point, 4 runs (cell with vacuum): from 20 s (18 atoms, 12 k-points) to 78 s (36 atoms, 8 k-points) on 16 vCPUs (AMD EPYC), summing to 3.6 min.", "Together these used 4.3 vCPU-hours.", "These runs were for 4 cuts of its faces together."]}}